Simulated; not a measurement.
{"formula": "Ti4CoZn", "space_group": "P4/mmm", "property": "magnetic ground state among collinear orders", "method": {"name": "r²SCAN", "program": "dft", "known_error": "On metals of V to Ni other than oxides and halides in our tests, it told rightly whether a magnet has a net moment or is an antiferromagnet in 82 of 96, made strong magnets' net moments 14% too large on average, and gave moments to 13 of 22 that have no magnetic order. Its competing phases and elements may have used one too. Put on one zero, their energies agreed within 0.13 meV per atom in nine of ten, but about one magnetic run in fifty ended in another state."}, "notes": ["The moments are spins alone, and a site's is that within a sphere whose radius is about 0.4 of its atom's shortest bond.", "A label such as Ti1 counts that element's sites, in the structure's order.", "Plain r²SCAN's moments in the antiferromagnetic metals that we tested were about right where the measured ones are large, but 1 to 2 μB too high where those are about 2 μB or less. Plain r²SCAN also gives moments, small or large, to many metals that have no magnetic order."], "caution": "Some of these results are doubtful; see the notes after them.", "structure": {"cell": {"a": 2.988, "c": 10.241}, "sites": [["Ti", "2g", 0, 0, 0.3272], ["Ti", "2h", 0.5, 0.5, 0.1467], ["Co", "1a", 0, 0, 0], ["Zn", "1d", 0.5, 0.5, 0.5]], "relaxed_in": "r²SCAN", "starting_structure": "a calculated one from the Open Quantum Materials Database"}, "values": {"magnetic_order": "antiferromagnetic", "kind_of_order_is_decided_in_this_method": false, "net_moment_μB_per_formula_unit": 0.0, "site_moments_μB": {"Ti1": [0.08, -0.08], "Ti2": [0.15, -0.15], "Co": [1.24, -1.24]}, "list_of_orders": [{"order": "the ground state's order (spins opposed in none of the Co–Co pairs at 2.99 Å and all at 10.24 Å)", "energy_meV_per_magnetic_atom": -4.6}, {"order": "spins opposed in none of the Co–Co pairs at 2.99 Å and half at 10.24 Å", "energy_meV_per_magnetic_atom": -1.6}, {"order": "parallel spins", "energy_meV_per_magnetic_atom": 0}, {"order": "spins opposed in half of the Co–Co pairs at 2.99 Å and none at 10.24 Å", "energy_meV_per_magnetic_atom": 62}, {"order": "spins opposed in all of the Co–Co pairs at 2.99 Å and none at 10.24 Å", "energy_meV_per_magnetic_atom": 96}]}, "ground_state": {"method": "r²SCAN", "program": "dft", "energy_above_hull_meV_per_atom": 0}, "notes_on_the_results": {"notes": ["By their coarse meshes of k-points, the list's energies can be several meV off.", "The magnetic order is undecided, since the lowest states are too close to rank with confidence. One of them has a net moment of 0.4 μB per formula unit, and the values are for another. Spins are parallel out to 9.45 Å, and opposed in all of the Co–Co pairs at 10.24 Å and in all at 10.67 Å. The spins form alternating (001) layers, 10.2 Å apart.", "This is the lowest state found from ten collinear starts. The list's distances and energies, per Co, are from rougher runs with fewer k-points, on the structure relaxed from parallel spins. With the full k-points, and relaxed only where that promised a gain, this state lies 2.1 meV per Co below parallel spins. Relaxing this order promised next to no gain, so its structure is the one to which the parallel start relaxed. The list leaves out further states, from +63 up."]}}